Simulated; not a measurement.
{"formula": "SrCa2Pd2", "space_group": "P4/mbm", "property": "optical response and colour of a metal", "method": {"name": "r²SCAN", "program": "dft", "known_error": "In our tests on 21 metals, its reflectance near 633 nm missed the measured one by 4 percentage points in the median, but by 19 to 28 in copper, TiN and AuAl₂, and in an earlier test by 38 in VN."}, "notes": ["The spectrum is that of independent particles, without local fields or spin–orbit coupling. The free electrons' damping isn't calculated, but taken as 0.1 eV. The transitions between bands are smeared by 0.1 eV, and their lifetimes, which would smooth peaks and dips, are left out.", "A reflectance is a flat surface's at normal incidence, and the colour is that of its mirror reflection in daylight. They and ε are means over polarisations. The film is free-standing and has that mean ε, and the sunlight is AM1.5G. The sphere is far smaller than the wavelength, and a value for a range is a mean over photon energy.", "The lowest plasmon is taken as the first energy at which ε₁ rises through zero with an ε₂ under 2, or under 5 if that zero is sharp. The strongest peak of energy loss can lie far higher."], "structure": {"cell": {"a": 7.981, "c": 4.199}, "sites": [["Sr", "2a", 0, 0, 0], ["Ca", "4h", 0.1559, 0.6559, 0.5], ["Pd", "4g", 0.3749, 0.8749, 0]], "relaxed_in": "r²SCAN", "starting_structure": "a calculated one from the Open Quantum Materials Database"}, "values": {"unscreened_plasma_energy_of_free_electrons_eV": 2.36, "least_unscreened_plasma_energy_over_polarisations_eV": 2.06, "polarisation_of_plasmon_and_onset": "along c", "lowest_plasmon_eV": 7.2, "interband_onset_eV": null, "reflectance_percent": {"450 nm": 45, "550 nm": 50, "633 nm": 58, "650 nm": 60}, "permittivity_at_633_nm": {"ε1": -6.3, "ε2": 10}, "interband_ε2": {"0.5 eV": 62, "0.75 eV": 32, "1 eV": 36, "1.25 eV": 36, "1.5 eV": 22, "2 eV": 10, "3 eV": 6.4, "5 eV": 3.5}, "plasmonic_quality_−ε1/ε2_at_633_nm": 0.61, "colour_CIELAB": {"L*": 77, "a*": 1, "b*": 6, "C*": 6}, "sunlight_absorbed_by_an_opaque_piece_percent": 41, "daylight_through_a_10_nm_film_percent": 40, "width_of_hyperbolic_range_eV": 0.0, "absorption_of_a_small_sphere_in_water_um2_per_um3": {"400 to 700 nm": 32, "700 to 1350 nm": 5.5}, "mean_interband_ε2_from_800_to_2500_nm": 36}, "ground_state": {"method": "r²SCAN", "program": "dft", "energy_above_hull_meV_per_atom": 63, "magnetic_order": "none"}, "notes_on_the_results": {"notes": ["The free electrons' plasma energy is 2.36 eV (2.1 across c and 2.9 along c). The plasmon is given for light polarised along c, where the crystal conducts best. That polarisation's ε₁ first rises through zero at 0.28 eV, but with an ε₂ of 111 that is too damped to count as a plasmon. The lowest zero that is sharp, or has little loss, is the plasmon at 7.20 eV. By axis, the lowest plasmons are: none under 8 eV (a zero at 0.23 eV is too damped) across c and 7.20 eV (a zero at 0.28 eV is too damped) along c.", "Up to 8 eV, the mean ε₂ of the transitions between bands has local peaks of 65 at 0.4 eV, 42 at 1.1 eV and 6.4 at 4.3 eV. For light polarised along c, the ε₂ of the transitions between bands is already over 1 at 0.3 eV, the lowest energy that is looked at, so no onset is given. A clear window, in which it stays under 1 just above the plasmon, is looked for only where the plasmon lies under 5 eV.", "At 633 nm, by axis, ε is −7.6 + 12i across c and −3.7 + 8.0i along c. Depending on the polarisation, it reflects 62% across c and 51% along c, a contrast of 11 points.", "The absorption of a small sphere of it in water has no strong, clear peak between 0.5 and 5 eV, but rises to 127 μm² per μm³ by 5 eV. The sphere's plasmon needs ε₁ near −3.5 and a small ε₂.", "From 0.45 eV to 1.18 eV, ε₁ is negative for one polarisation and positive for another, and that is the widest of several such stretches. But to count as hyperbolic it has to be larger in size than ε₂ in both, and no such range is 0.05 eV wide. Within that stretch it comes nearest at 0.84 eV, where ε is 20 + 28i across c and −24 + 34i along c."]}, "run_times": {"this_property": ["r²SCAN single point with independent-particle optics (10 atoms, 216 k-points, 191 bands, k·p interpolation between the k-points): 2.3 min on 4 vCPUs (AMD EPYC)."]}}